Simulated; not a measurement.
{"formula": "AgH4F5", "space_group": "I4_1/a", "property": "band gap", "method": {"name": "HSE06, without phonons or spin–orbit coupling, but for the values that name the coupling", "program": "dft"}, "notes": ["The change that spin–orbit coupling makes to the gap is from HSE06 made self-consistent with it."], "structure": {"origin_choice": 2, "cell": {"a": 5.989, "c": 12.173}, "sites": [["Ag", "4a", 0, 0.25, 0.125], ["H", "16f", 0.1237, 0.0874, 0.6898], ["F", "4b", 0, 0.25, 0.625], ["F", "16f", 0.2115, 0.4813, 0.2679]], "relaxed_in": "r²SCAN", "starting_structure": "a guess, made by putting other elements into another crystal's structure, and relaxing or resizing it with learned potentials"}, "values": {"band_gap_eV": 5.13, "gap_type": "direct", "valence_top_at": "Γ", "conduction_bottom_at": "Γ", "least_direct_gap_eV": 5.13, "band_gap_with_spin_orbit_eV": 4.99, "least_direct_gap_with_spin_orbit_eV": 4.99}, "ground_state": {"method": "r²SCAN", "program": "dft", "energy_above_hull_meV_per_atom": 1, "band_gap_eV": 3.5, "magnetic_order": "none"}, "notes_on_the_results": {"on_the_method": {"known_error": "In our tests on ten ionic halides to which it gave 4 to 6 eV, HSE06 was 1.1 to 2.6 eV narrower than the measured band gap."}}, "run_times": {"this_property": ["HSE06 single point with band energies (20 atoms, 32 k-points, bands at 2 k-points): 12 s on 16 vCPUs (Intel Xeon).", "r²SCAN+SOC single point with band energies (20 atoms, 32 k-points, with a search for the band edges over many further k-points): 4 s on 16 vCPUs (AMD EPYC).", "HSE06+SOC single point (20 atoms, 32 k-points): 33 s on 16 vCPUs (AMD EPYC).", "Together these used 13 vCPU-minutes."]}}